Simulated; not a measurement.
{"step": "Ti(C6H6)* → Ti* + C6H6*", "abbreviations": {"C6H6": "benzene, C6H6"}, "face": "TiN(100)", "about": "Part of a network of reactions for the thermal atomic layer deposition of TiN on itself. The slab was cut from the crystal at rev-vdW-DF2's lattice (a = 4.230 Å), and is 6.4 Å thick, with its lowest 50% of atoms held and N and Ti outermost. In rev-vdW-DF2 it had the lowest surface energy of 6 endings with the film's own formula, of 6 low-index faces that aren't polar, each in its smallest cell. In rev-vdW-DF2's tests of this slab with Cl, CO and an adatom, a finer k-mesh than the energies' moved an energy of adsorption by up to 0.03 eV (1.4%), a wider cell (where the site was the same) by 0.010 eV (0.5%), and more held layers by 0.12 eV (6.2%), where the percentages are of those energies' mean size. Its low work function can bring the program's warning of density in the vacuum, but 7.5 Å more vacuum moved the energies of NH₃, NH₂ and Br by under 0.001 eV (0.1% of their binding). Vibrations are taken on a rigid slab, so by the reduced mass the stretch of a bond to one of its N, other than H's, can be a quarter or more too low.", "method": "Plane-wave PAW DFT in our DFT code. rev-vdW-DF2 made the structures and vibrations, from starts that learned potentials proposed, and r²SCAN+rVV10, optB88-vdW and RPBE are single points on those structures. optB88-vdW is close kin to rev-vdW-DF2, so their agreement shows little, and RPBE has no dispersion, so it binds large fragments too weakly. A star marks what is adsorbed. Each fragment is alone in its cell on a clean face, where a film that grows is crowded and rough. Energies are electronic, with no zero-point energy unless they say so. The slab is Ti48N48, with its lowest 48 atoms held, in a cell of 1.07 nm² by 25 Å, with a dipole correction. Its k-mesh is 2×2 shifted for structures and 3×3 for energies, which are extrapolated from a Gaussian smearing of 0.2 eV. Each energy had a search for lower electronic states. rev-vdW-DF2's also tested for a magnet, and the other methods have spin only where it found one. Wavenumbers are with the slab held still, so by the reduced mass the stretch of a bond to one of its atoms is too low, by up to about half where that atom is much the lighter. Reactants and products are each at their lowest found, and apart, from runs that aren't among those timed here. Atoms count as bonded within 1.22 times the sum of their covalent radii plus 0.1 Å, and hollows of different stacking aren't told apart.", "search": "The learned potential PET-MAD began 64 scans, and refined the lowest, which it also tried at 24 other places. Another learned potential climbed from 32 copies of the lowest tops. DFT tried 2 of the lowest paths, and a lower one may exist. Moves between sites and conformers are taken to be faster than the step. One calculator jumped between all these structures, which is the likely cause of any warning on its trajectory's energy.", "known_errors": ["Against 15 barriers of small molecules on Ru, Rh, Ir and NiAl, derived from measurements (three are those of functionals that match molecular beams, one of them RPBE), the mean absolute error was 0.41 eV (46% of the mean size) in rev-vdW-DF2, 0.50 (55%) in r²SCAN+rVV10, 0.35 (39%) in optB88-vdW and 0.16 (18%) in RPBE. On average rev-vdW-DF2 put the 7 from the gas 0.56 eV (77%) too low, the 5 splittings on the surface 0.29 eV (31%) too low and the 3 recombinations 0.28 eV (22%) too high. In rev-vdW-DF2, 29 differences between them of over 0.2 eV (0.87 on average) were 58% off, and 86% had the right sign. So rev-vdW-DF2 missed our pass mark (0.2 eV and 25%, with differences under 50% off and 85% right in sign). RPBE met it. Trends between faces are barely tested. No measured case had a halogen, a precursor or a large ligand, or was on Mo or a silicide.", "In all 26 whole reactions that were checked against tabulated enthalpies (of metal halides, carbonyls and RuO₄), all four methods put the way from the gaseous precursor to the film too far uphill, by a mean 1.6 to 1.9 eV a molecule (47% to 57% of the mean size). Their spread doesn't show this error, and how it's shared among the steps is unknown.", "A random 162 steps were searched again on PET-MAD alone, about three times as hard and from another seed. In rev-vdW-DF2 its top was over 0.1 eV lower (about 14% of a typical barrier) in 24, and that much higher in 11. Only 10 of the lower ones were converged saddles that lead to the products, and those were at most 0.5 eV lower.", "As a test of the program alone, VASP made r²SCAN+rVV10 single points on the same structures for 1099 steps of smaller fragments without spin. Its barriers differed from our DFT code's by a mean 0.004 eV (0.6% of their mean size), and by at most 0.03."], "outcome": "The top is a saddle that was converged on DFT's forces, with a negative curvature along its mode. DFT relaxations from its two sides gave the structures before and after it. Those could stop at 0.05 eV/Å, so either may be a shelf and no true minimum.", "top_above_the_reactants_eV": {"rev-vdW-DF2": 1.85, "r²SCAN+rVV10": 1.86, "optB88-vdW": 1.72, "RPBE": 2.05, "range": "0.33 eV, 18% of their mean size (0.14 eV without RPBE)"}, "reaction_energy_eV": {"rev-vdW-DF2": 1.68, "r²SCAN+rVV10": 1.93, "optB88-vdW": 1.58, "RPBE": 1.91, "range": "0.35 eV, 20% of their mean size (0.35 eV without RPBE)", "signs": "agree"}, "rates": {"about": "By transition-state theory, at kT/h over the highest in free energy of the top and the two sides, with no tunnelling, diffusion or count of equivalent paths. Where two fragments meet, a constant is per site, and is to be multiplied by both coverages. The adsorbate's atoms vibrate harmonically on a rigid slab, with imaginary modes and those under 50 cm⁻¹ raised to that, which understates the entropy of what is loosely bound.", "°C": [200, 300, 400], "forward": {"rev-vdW-DF2_zero_point_change_to_the_top_eV": -0.01, "rev-vdW-DF2_prefactor_over_the_top_at_300_°C_per_s": "2.6e+13", "log10_rate_constant_per_s": {"rev-vdW-DF2": [-6.2, -2.8, -0.3], "r²SCAN+rVV10": [-7.3, -3.6, -0.9], "optB88-vdW": [-4.9, -1.7, 0.6], "RPBE": [-8.4, -4.6, -1.9], "range": [3.5, 2.9, 2.5], "range_without_RPBE": [2.4, 1.9, 1.5]}}, "backward": {"rev-vdW-DF2_zero_point_change_to_the_top_eV": -0.05, "rev-vdW-DF2_prefactor_over_the_top_at_300_°C_per_s": "6.3e+12", "log10_rate_constant_per_s": {"rev-vdW-DF2": [11.5, 11.8, 11.9], "r²SCAN+rVV10": [13.0, 13.1, 13.1], "optB88-vdW": [11.7, 12.0, 12.1], "RPBE": [11.7, 11.9, 12.1], "range": [1.5, 1.3, 1.2], "range_without_RPBE": [1.5, 1.3, 1.2]}}}, "in_rev-vdW-DF2": {"apart": {"Ti(C6H6)*": "Ti to 1 N and 4 Ti", "Ti*": "Ti to 2 N and 2 Ti", "C6H6*": "no bond to the slab"}, "along_the_path": {"before": {"eV_against_the_top_on_the_structures_mesh": -0.37, "parting_Ti1–C2_Å": 2.28, "bonded": "Ti to 1 N and 4 Ti; C to 1 Ti"}, "top": {"eV_against_the_top_on_the_structures_mesh": 0.0, "parting_Ti1–C2_Å": 3.02, "bonded": "Ti to 1 N and 4 Ti"}, "after": {"eV_against_the_top_on_the_structures_mesh": -0.07, "parting_Ti1–C2_Å": 3.92, "bonded": "Ti to 1 N and 4 Ti"}}, "at_the_top": {"bonds_to_the_slab_Å": {"Ti1–N(s)": [1.86], "Ti1–Ti(s)": [2.87, 2.92, 2.92, 2.99]}, "own_bonds_Å": {"C2–C4": 1.41, "C4–C6": 1.39, "C6–C8": 1.4, "C8–C10": 1.4, "C2–C12": 1.41, "C10–C12": 1.4}, "bader_charge_e": 0.31, "bader_charges_e": {"Ti1": 0.51, "C2": -0.09, "C4": -0.03, "C6": -0.04, "C8": -0.06, "C10": -0.04, "C12": -0.03}, "work_function_eV": {"clean": 3.17, "with_it": 2.93}, "d_band_centre_of_the_bonded_atoms_when_clean_eV": 0.79, "moment_of_the_cell_μB": 1.44, "largest_move_of_a_slab_atom_Å": 0.1, "wavenumbers_cm-1": "77i 40 50 56 79 84 126 135 309 383 398 578 593 662 684 810 813 876 942 955 971 999 1011 1018 1112 1140 1155 1322 1336 1445 1450 1533 1544 2924 3041 3071 3073 3085 3086", "structure_Å": "Ti1 0.00 0.00 1.84; C2 2.66 0.57 3.14; H3 1.65 0.38 3.53; C4 3.58 -0.49 3.07; H5 3.23 -1.52 3.17; C6 4.93 -0.23 2.87; H7 5.65 -1.05 2.83; C8 5.39 1.09 2.77; H9 6.46 1.30 2.68; C10 4.47 2.16 2.86; H11 4.83 3.19 2.81; C12 3.12 1.90 3.05; H13 2.41 2.72 3.15; Ti(s) -2.24 -0.45 -0.09; Ti(s) -0.52 2.13 -0.09; Ti(s) 2.07 0.42 -0.11; Ti(s) 0.33 -2.17 -0.09; N(s) -0.08 -0.01 -0.02"}}, "notes": ["In r²SCAN+rVV10 the top lies below the reactants or the products, so the barrier is only the rise to the higher of those."], "run_times": ["a search for a fragment's poses with the learned potential PET-MAD (109 atoms): 695 s on 16 vCPUs (AMD EPYC).", "a search for a step's saddles with the learned potential PET-MAD (109 atoms): 3,938 s on 16 vCPUs (Intel Xeon).", "rev-vdW-DF2 search for a saddle and its ends in our DFT code, with the learned potential PET-MAD choosing the steps, 2 runs (109 atoms): 856 to 2,500 s each on 16 vCPUs (AMD EPYC, Intel Xeon).", "rev-vdW-DF2 relaxation of a slab in our DFT code (96 atoms): 72 s on 16 vCPUs (Intel Xeon).", "rev-vdW-DF2 single point on a slab in our DFT code, with a search for lower electronic states, 2 runs (96 atoms): 53 to 339 s each on 16 vCPUs (AMD EPYC, Intel Xeon).", "r²SCAN+rVV10 single point on a slab in our DFT code, with a search for lower electronic states (96 atoms): 141 s on 16 vCPUs (AMD EPYC).", "optB88-vdW single point on a slab in our DFT code, with a search for lower electronic states (96 atoms): 53 s on 16 vCPUs (AMD EPYC).", "RPBE single point on a slab in our DFT code, with a search for lower electronic states (96 atoms): 125 s on 16 vCPUs (Intel Xeon).", "searches for saddles and their ends with a learned potential, and not DFT (109 atoms): 20 s on one shared H100.", "rev-vdW-DF2 single point on a slab in our DFT code, with a search for lower electronic states (109 atoms): 273 s on 32 vCPUs (AMD EPYC).", "r²SCAN+rVV10 single point on a slab in our DFT code, with a search for lower electronic states (109 atoms): 1,988 s on 32 vCPUs (Intel Xeon).", "optB88-vdW single point on a slab in our DFT code, with a search for lower electronic states (109 atoms): 390 s on 32 vCPUs (Intel Xeon).", "RPBE single point on a slab in our DFT code, with a search for lower electronic states (109 atoms): 228 s on 32 vCPUs (Intel Xeon).", "rev-vdW-DF2 force constants of an adsorbate by finite differences in our DFT code, 3 runs (109 atoms): 810 to 2,480 s each on 16 vCPUs (AMD EPYC, Intel Xeon)."]}